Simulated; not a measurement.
{"formula": "Sr2CrO3Br", "space_group": "P4/nmm", "property": "orbital make-up of the electronic states", "method": {"name": "r²SCAN+U+rVV10 (U = 1 eV on Cr), with Löwdin's projections of the states", "program": "our DFT code", "known_error": "In our tests on eleven compounds of Cr to Ni, VASP's U, which acts on other orbitals than our DFT code's, gave the d states 1 to 9 points more of the valence edge, in one made the lowest empty state another band's, and moved the d states' centre up by up to 0.4 eV and the anion's p down by up to 0.6 in the five where those were compared, while another choice of orbitals often changes a share by 10 to 60% of itself."}, "notes": ["Our DFT code projects the states on free atoms' orbitals, made orthogonal by Löwdin's method, and our own script averages over energy, so counts and shares are approximate.", "A shell's centre is the mean energy of the middle 80% of its filled states, over all its element's atoms, and its marks are the means around their 10% and 90% points. Its count includes its share of the bonds, so a formally empty shell has one too.", "What a shell has below the lowest energy that is counted, as in the 2s bands of N, O and F, is left out, so its count can be short.", "Energies are from the valence-band top, and states are counted down to −12 eV. A shell may have gaps between its marks, so its centre is a mean and needn't be a level. Weight in a distant band can pull a mark far out, and the centre too.", "The U lowers the filled states of the shell that it acts on and raises the empty ones, so these figures depend on its size.", "The shares of the highest filled and the lowest empty state are means over any states that are degenerate with them. Those within 0.3 eV can differ, since a flatter band nearby can outweigh that state.", "The rest of the states lies in shells that aren't named, such as most elements' outer s, or in no orbital, as between the atoms. Most metals' empty p shells aren't projected on, so their neighbours' counts and shares take in part of that weight.", "The empty d shell of Sr is projected on for the shares, and not for the counts.", "The d shell of Sr is wide enough to take in part of the neighbours' states, so its weight in the filled states can be too high.", "These states are calculated without spin–orbit coupling, which would split Br 4p.", "The remaining notes are on the crystal's structure and ground state.", "In our tests on oxides, the gap in r²SCAN with a U missed measured ones by 0.5 eV on average, and was about as often too wide as too narrow.", "r²SCAN+U+rVV10 can choose the wrong magnetic order, or give one to a crystal that really has none."], "structure": {"origin_choice": 2, "cell": {"a": 3.935, "c": 14.84}, "sites": [["Sr", "2c", 0.25, 0.25, 0.0901], ["Sr", "2c", 0.25, 0.25, 0.3222], ["Cr", "2c", 0.25, 0.25, 0.8001], ["O", "2c", 0.25, 0.25, 0.9267], ["O", "4f", 0.75, 0.25, 0.2157], ["Br", "2c", 0.25, 0.25, 0.5867]], "relaxed_in": "r²SCAN+U+rVV10 (U = 1 eV on Cr)", "starting_structure": "a calculated one, made by putting other elements into a structure from the Materials Project or the Crystallography Open Database and relaxing it with the learned potential PET-OMat"}, "values": {"filled_shells": {"Cr 3d": {"electrons_per_atom": 4.1, "centre_eV": -2.4, "lower_mark_eV": -4.6, "upper_mark_eV": -0.2}, "O 2p": {"electrons_per_atom": 5.2, "centre_eV": -2.98, "lower_mark_eV": -4.7, "upper_mark_eV": -1.2}, "Br 4p": {"electrons_per_atom": 5.7, "centre_eV": -3.37, "lower_mark_eV": -4.5, "upper_mark_eV": -2.4}}, "shares_within_0.3_eV_of_the_valence_band_top_percent": {"Cr 3d": 54, "O 2p": 39, "Sr 4d": 3, "the rest": 3}, "shares_within_0.3_eV_of_the_conduction_band_bottom_percent": {"Cr 3d": 62, "O 2p": 17, "Sr 4d": 8, "Br 4p": 4, "the rest": 9}, "shares_of_the_highest_filled_state_percent": {"O 2p": 49, "Cr 3d": 48, "Sr 4d": 1, "the rest": 3}, "shares_of_the_lowest_empty_state_percent": {"Cr 3d": 64, "O 2p": 15, "Sr 4d": 11, "Br 4p": 2, "the rest": 8}}, "ground_state": {"method": "r²SCAN+U+rVV10", "program": "our DFT code", "energy_above_hull_meV_per_atom": 0, "magnetic_order": "antiferromagnetic"}, "run_times": {"this_property": ["Our DFT code, r²SCAN+U+rVV10 single point with density of states, 2 runs (28 atoms, 75 k-points, 400-point k-mesh for the density of states, spin-polarised): 54 to 64 s each on 16 vCPUs (AMD EPYC).", "Of these, the runs added for the analysis of the shells (methods run: r²SCAN+U+rVV10) used 17 vCPU-minutes.", "Of these, the runs added for the analysis of the band edges (methods run: r²SCAN+U+rVV10) used 14 vCPU-minutes.", "A calculation may also rest on runs that weren't added for it."]}}